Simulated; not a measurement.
{"property": "adsorption energy beyond DFT", "adsorbate": "AlMe2Cl", "adsorbate_name": "chlorodimethylaluminium", "adsorbate_formula": "C2H6AlCl", "surface": "W(110), with half a layer of O in threefold hollows (2×1)", "series": ["Adsorption of the methylaluminium chlorides on W(110), with half a layer of O in threefold hollows (2×1), changing the number of Cl", "Adsorption of compounds of Al on W(110), with half a layer of O in threefold hollows (2×1), changing the ligands", "Adsorption of AlMe2Cl on metals with adsorbed O, changing the metal, with its usual cover of O"], "definition": "The energy of the slab with one adsorbate, less those of the relaxed clean slab and the free adsorbate, so that a negative one means binding. It has no zero-point, thermal or spin–orbit term.", "slab": "The slab was cut from the bulk crystal, with 4 atomic layers. The lowest 2 are held at the bulk's places. Its cell has 64 W and 8 O, and one adsorbate on one side, which is 0.88 per nm².", "structures": "A value beyond DFT is from single points on r²SCAN+rVV10's lattice and structures, and not at its own minimum. The structure with the adsorbate is the lowest found in which it stays whole, from poses that learned potentials proposed. Its Al is bonded to 1 O of the surface; its Cl is bonded to 2 W of the surface.", "methods": {"RPA": "Exact exchange and the RPA's correlation on PBEsol's orbitals, with PAW, cutoffs of 570 eV for the orbitals and 200 eV for the response, and the DFT code's own corrections for that cutoff and for the mesh. It takes the whole slab, without spin, in a cell 24 Å high, with a shifted 2×2 mesh, and the free adsorbate in a box. The slab has Fermi–Dirac smearing of 0.1 eV.", "the functionals": "Plane-wave PAW DFT, with a dipole correction and Gaussian smearing of 0.2 eV, extrapolated to none. r²SCAN+rVV10 relaxed the slabs at a cutoff of 570 eV with a Γ-centred 3×3 mesh. rev-vdW-DF2 and vdW-DF2 each relaxed the lowest structure and its references again, with no search of its own (so a looser form may be lower in it) and with the slab scaled to its own lattice, at 510 eV (570 for vdW-DF2). The free adsorbate is in a box, at Γ with 0.01 eV of smearing, relaxed from a conformer that the learned potential OrbMol chose. The DFT code's cutoffs are the middle of a smooth edge, and its single points have its search for lower electronic states. The slab's runs have no spin."}, "known_errors": {"beyond DFT": "This sort of face and adsorbate is unchecked against measurements. Against 16 measured energies of NH₃ and small organic molecules on Cu, Ag, Au and Pt, RPA erred by 0.12 eV (18%) on average, and missed our marks for changes between like cases; r²SCAN+rVV10 erred by 0.22 eV (31%) in the same cases. In tests of convergence alone, a finer mesh or a higher response cutoff moved the RPA by 0.01 eV (1%) on average.", "the functionals": "This sort of face wasn't checked against measurements. On others r²SCAN+rVV10 mostly bound small adsorbates too strongly, with mean errors of 23% for atoms, radicals and CO on bare metals, 31% for other molecules there and 41% on bare conducting compounds. Against the RPA on its own structures, on Cu, Ru, Mo and TiN, r²SCAN+rVV10 bound molecules more strongly by 0.42 eV on average (44%, in 38 cases), and atoms and radicals by 0.45 eV (12%, in 17). rev-vdW-DF2 did so by 21% and 13%. In 70 random cases, two searches that were at least as thorough as this one differed by over 0.05 eV in five (by up to 1.2 eV, or about 50%), and in a sixth only one of them found a minimum with the molecule whole. So a lower structure is missed in a few per cent or more. In 25 cases, 1.3 to 2 times the area moved the energy by 0.02 eV on average (1%), and 0.19 at most. On ten metallic faces two more held layers moved CO's and O's energies by 0.06 eV on average (2%), and by 0.13 at most."}, "notes": ["The energies count from a single molecule, but its vapour can be largely dimers or larger clusters, from which it would bind less strongly.", "In r²SCAN+rVV10 the search also met a lower product of a reaction, so the whole adsorbate is at best metastable."], "adsorption_energy_eV": {"RPA": -1.67, "r²SCAN+rVV10": -1.91, "rev-vdW-DF2": -1.66, "vdW-DF2": -1.31}, "agreement": "All the methods agree on the sign.", "structure": {"about": "In Å, from the slab's nearest atom, with z along the outward normal.", "cell_ang": [[10.951, 0.0, 0.0], [-3.65, 10.325, 0.0], [0.0, 0.0, 29.0]], "adsorbate": ["Al 0.40 0.26 1.78", "C 1.67 -1.03 2.49", "H 2.04 -0.69 3.47", "H 2.55 -1.17 1.85", "H 1.22 -2.01 2.63", "C -1.11 1.03 2.71", "H -2.02 0.47 2.48", "H -1.30 2.07 2.41", "H -0.99 1.01 3.79", "Cl 1.84 2.07 1.04"], "nearest_atoms_of_the_slab": ["O 0.00 0.00 0.00", "O -0.96 2.68 -0.13", "W 3.12 1.79 -1.25", "W 0.49 1.76 -1.24", "O 0.89 -2.52 -0.15", "O 4.60 2.67 -0.11", "W 1.38 -0.87 -1.29", "W 2.19 4.44 -1.36", "W 4.01 -0.75 -1.33", "O 5.46 0.06 -0.14", "W -1.48 -0.75 -1.35", "O 3.63 5.23 -0.14", "W 2.31 -3.44 -1.28", "W -2.36 1.83 -1.34"]}, "run_times": ["the RPA on PBEsol's orbitals, in the DFT code (82 atoms): 300 s on one H100.", "the RPA on PBEsol's orbitals, in the DFT code (72 atoms): 241 s on one H200.", "the RPA on PBEsol's orbitals, for the free adsorbate, in the DFT code (10 atoms): 28 s on one H100."]}